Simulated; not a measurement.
{"fragment": "O", "formula": "O", "covered_by": "C*, 8 in the cell, or 7.5 a nm²", "face": "Rh(211)", "about": "Part of a network of reactions for the thermal atomic layer deposition of Rh on itself. The slab was cut from the crystal at rev-vdW-DF2's lattice (a = 3.811 Å), and is 8.4 Å thick, with its lowest 50% of atoms held. It has (111) terraces three atoms wide, between (100) steps. In rev-vdW-DF2's tests of this slab with Cl, CO and an adatom, a finer k-mesh than the energies' moved an energy of adsorption by up to 0.02 eV (1.3%), a wider cell (where the site was the same) by 0.006 eV (0.4%), and more held layers by 0.03 eV (1.7%), where the percentages are of those energies' mean size. The clean slab has no moment in rev-vdW-DF2, but r²SCAN+rVV10 has a magnetic state that is 2 meV an atom lower, which isn't used.", "method": "Plane-wave PAW DFT in our DFT code. rev-vdW-DF2 made the structures and vibrations, from starts that learned potentials proposed, and r²SCAN+rVV10, optB88-vdW and RPBE are single points on those structures. optB88-vdW is close kin to rev-vdW-DF2, so their agreement shows little. RPBE has no dispersion, so it binds large fragments too weakly, to the slab and to each other. A star marks what is adsorbed. Energies are electronic, with no zero-point energy unless they say so. PET-MAD ran with D3 dispersion. The slab is Rh72, with its lowest 36 atoms held, in a cell of 1.07 nm² by 25 Å, with a dipole correction. Its k-mesh is 2×2 shifted for structures and 3×3 for energies, which are extrapolated from a Gaussian smearing of 0.2 eV. Each energy had a search for lower electronic states. rev-vdW-DF2's also tested for a magnet, and the other methods have spin only where it found one. In a bond or a structure the slab's atoms are marked (s) and the layer's (l), and z is from the slab's highest atom under the layer alone. Atoms count as bonded within 1.22 times the sum of their covalent radii plus 0.1 Å, and hollows of different stacking aren't told apart. Wavenumbers are with the slab held still, so by the reduced mass the stretch of a bond to one of its atoms is too low, by up to about half where that atom is much the lighter. The layer is held still too, so the stretch of a heavy atom's bond to one of its light atoms can be several times too low. The layer's copies are spectators, and whatever the equation names is added to them. Every structure has that same count, which stay whole on the slab but are arranged anew, and its energy is taken against the layer alone, as its own search arranged it, which needn't be the lowest way. What is added can squeeze the spectators into the rest of a small cell, which can cost more than on a wide face at this coverage. Only a metal atom that is added, bare or in a complex, may bond to spectators, and not if one of its ligands is their like. Any other bond to one counts as another species, and so as another step. Whether such a layer would form, or last at a process's temperature, isn't tested here.", "the_layer_alone_in_rev-vdW-DF2": {"copies_by_their_bonds": {"C to 5 Rh": 4, "C to 3 Rh": 2, "C to 6 Rh": 1, "C to 4 Rh": 1}, "copies_under_a_slab_atom": 5, "it_rebuilds_the_face": "It moves atoms of the slab by up to about 1.4 Å."}, "known_errors": ["Against 9 binding energies of H, O and small molecules on Ru, Rh and Ir, derived from measurements, the mean absolute error was 0.33 eV (29% of the mean size) in rev-vdW-DF2, 0.49 (43%) in r²SCAN+rVV10, 0.33 (29%) in optB88-vdW and 0.29 (25%) in RPBE. In rev-vdW-DF2, all of them were too strong. RPBE's error is mostly that of NH₃ and two alkanes, which it binds too weakly or not at all. In rev-vdW-DF2, 7 differences between them of over 0.2 eV (0.61 on average) were 25% off, and 100% had the right sign. So rev-vdW-DF2 missed our pass mark (0.2 eV and 25%, with differences under 50% off and 85% right in sign). Trends between faces are barely tested. No measured case had a halogen, a precursor or a large ligand, or was on Mo or a compound.", "That check is of clean faces. Among spectators only two values were checked, water's binding among O on Ru and CO's barrier to burning among O on Rh (with 0.44 of a layer, against the measured 0.5), and the mean absolute error was 0.18 eV (20% of the mean size) in rev-vdW-DF2, 0.33 (37%) in r²SCAN+rVV10, 0.18 (21%) in optB88-vdW and 0.27 (30%) in RPBE. These are too few for a pass.", "A lower arrangement may exist. A fragment that is no step's reactant has seldom had such a start.", "Of 161 random states and tops on covered faces, a search twice as long from another seed found one lower by over 0.1 eV for 29 (18%), by 1.12 eV at most, and only a higher one for 25. It found one for 1 of the 2 that had none.", "In 14 random cases with no spin in the narrower cells, VASP's r²SCAN+rVV10 gave the saddles' heights over their two ends within 0.008 eV of this program's on average (1.0% of their mean size), and 0.04 eV at worst."], "search": "The learned potential PET-MAD relaxed 124 starts, and then 64 changes to the lowest. Some were set aside, as it bonded to a spectator (2 starts). Another learned potential relaxed the lowest again. DFT relaxed 5 of the proposed structures.", "reaction": "H2O(g) → O* + H2(g)", "its_energy_eV": {"covered": {"rev-vdW-DF2": 0.48, "r²SCAN+rVV10": 0.45, "optB88-vdW": 0.38, "RPBE": 0.82, "range": "0.44 eV, 83% of their mean size (0.10 eV without RPBE)", "signs": "agree"}, "clean": {"rev-vdW-DF2": 0.09, "r²SCAN+rVV10": 0.11, "optB88-vdW": 0.03, "RPBE": 0.37}}, "rise_from_the_clean_face_eV": {"rev-vdW-DF2": 0.39, "r²SCAN+rVV10": 0.34, "optB88-vdW": 0.35, "RPBE": 0.45, "range": "0.11 eV, 29% of their mean size (0.05 eV without RPBE)", "signs": "agree"}, "in_rev-vdW-DF2": {"bonded": "O to 3 Rh", "bonded_on_the_clean_face": "O to 2 Rh", "bonds_to_the_slab_Å": {"O1–Rh(s)": [1.98, 2.02, 2.08]}, "bader_charge_e": -0.78, "work_function_eV": {"the_layer_alone": 5.25, "with_it": 5.42}, "wavenumbers_cm-1": "260 402 505", "to_the_nearest_spectators_Å": ["O1–C(l) 3.05", "O1–C(l) 3.16", "O1–C(l) 3.91"], "structure_Å": "O1 0.00 0.00 0.65; Rh(s) -0.63 -1.03 -0.92; Rh(s) 1.81 0.03 -0.38; Rh(s) -0.16 1.73 -0.37; C(l) 1.52 1.70 -1.38; C(l) -0.48 -2.91 -0.47; C(l) -3.30 1.96 -0.06"}, "notes_on_the_results": {"doubts": ["O*, with the layer, moves an atom of the slab by about 1.3 Å, so it doesn't simply lie on the face as that was cut."]}, "run_times": ["a search for a fragment's layers with the learned potential PET-MAD (90 atoms): 3,652 s on 16 vCPUs (AMD EPYC).", "anneals by molecular dynamics, and relaxations with a learned potential, and not DFT (80 atoms): 82 s on one shared H100.", "relaxations with a learned potential, and not DFT, 2 runs (80 to 81 atoms): 1 s each on one shared H100.", "rev-vdW-DF2 relaxation of a slab in our DFT code, 10 runs (80 to 81 atoms): 73 to 132 s each on 16 vCPUs (AMD EPYC, Intel Xeon).", "rev-vdW-DF2 single point on a slab in our DFT code, with a search for lower electronic states, 4 runs (80 to 81 atoms): 30 to 700 s each on 16 vCPUs (AMD EPYC).", "a search for a fragment's poses with the learned potential PET-MAD (73 atoms): 37 s on 16 vCPUs (AMD EPYC).", "a search for a fragment's poses among spectators with the learned potential PET-MAD (81 atoms): 399 s on 16 vCPUs (Intel Xeon).", "r²SCAN+rVV10 single point on a slab in our DFT code, with a search for lower electronic states, 2 runs (80 to 81 atoms): 186 to 309 s each on 16 vCPUs (AMD EPYC).", "optB88-vdW single point on a slab in our DFT code, with a search for lower electronic states, 2 runs (80 to 81 atoms): 58 to 100 s each on 16 vCPUs (AMD EPYC, Intel Xeon).", "RPBE single point on a slab in our DFT code, with a search for lower electronic states, 2 runs (80 to 81 atoms): 43 to 69 s each on 16 vCPUs (AMD EPYC).", "rev-vdW-DF2 force constants of an adsorbate by finite differences in our DFT code (81 atoms): 161 s on 16 vCPUs (AMD EPYC)."]}